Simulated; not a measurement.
{"formula": "GaF3", "space_group": "R-3c", "property": "point defect", "of": {"defect": "Ga vacancy"}, "method": {"name": "r²SCAN supercell at one k-point, searched from several starting structures in PBEsol, corrected for its size, and set against HSE06's band edges", "program": "VASP 6.6.1, with our DFT code for the band edges and the permittivity, and pydefect 0.10.1 for the correction"}, "notes": ["Charges from +3 to −3 were calculated, in a supercell of 64 atoms whose images lie 9.9 Å apart. There, at one mean-value k-point, away from Γ, VASP relaxed 43 defect structures with PBEsol, and then, with r²SCAN, the best at each charge that the defect held. A relaxation stops, often at its first step in the second functional, once it is predicted to gain under 4 meV more in the first or 8 meV in the second, and that gain is counted. One that runs out of steps may have up to 50 meV left. The size correction (after Kumagai and Oba) uses a static permittivity of 5.8 to 6.6 by axis.", "Each charge's spin was chosen at a k-point that splits degenerate levels, and in PBEsol unless another came close there, so a higher one may be the true one. Only the nearest neighbours are listed, so longer bonds may be left out.", "The remaining notes are on the crystal's structure and ground state.", "The gap of a halide in r²SCAN is typically 25 to 35% too narrow, by our tests."], "caution": "Some of these results are doubtful; see the notes after them.", "structure": {"cell": {"a": 4.936, "c": 13.1}, "sites": [["Ga", "6b", 0, 0, 0], ["F", "18e", 0.3805, 0, 0.25]], "relaxed_in": "r²SCAN", "starting_structure": "a measured one from the Crystallography Open Database"}, "values": {"stable_charges": null, "transition_levels": null, "formation_energy_with_fermi_level_at_valence_band_top_eV": null, "formation_energy_with_fermi_level_in_mid_gap_eV": null}, "ground_state": {"method": "r²SCAN", "program": "our DFT code", "energy_above_hull_meV_per_atom": 0, "magnetic_order": "none"}, "notes_on_the_results": {"notes": ["The band edges are HSE06's, by our DFT code, 7.7 eV apart. Aligned by the mean electrostatic potential, HSE06's valence-band top lies 1.13 eV below r²SCAN's, and its conduction-band bottom 0.41 eV above r²SCAN's, whose gap is 6.21 eV with the supercell's settings. Unless it is said below, a deep level stays put while those edges move, so its depth changes by that edge's shift.", "The defect's levels aren't settled, since at a charge of 0 a run didn't finish or didn't settle.", "The study goes on without counting those runs of the defect, so none of the numbers below is settled. As the Fermi level rises through the gap, the defect's charge goes from +3 to +1, then 0, then −2, then −3. (+3/+1) isn't settled: at a charge of +2, its electron might trap itself in so polar a crystal, and no distortion that would trap it was calculated. Whatever that state's energy, the charges +3 and +1 cross 1.14 eV above the valence-band top and 6.61 eV below the conduction-band bottom. The charge of +1 may not be stable at all, since the state at a charge of +2 may lie lower. (+1/0) lies 1.99 eV above the valence-band top and 5.76 eV below the conduction-band bottom. (0/−2) isn't settled: it comes out 2.75 eV above the valence-band top and 4.99 eV below the conduction-band bottom, but would move towards the trapped hole's level by as much as that one is too deep, divided by its change of charge. The crossing (0/−3) doesn't depend on that, and lies 3.67 eV above the valence-band top. (−2/−3) lies 5.51 eV above the valence-band top and 2.24 eV below the conduction-band bottom: its hole traps itself on a single F (one with 1 Ga neighbour). That comes from the closed shell's own orbital, counted from the band edge, which avoids the self-interaction that spreads such a carrier. This level moves with that edge, so HSE06's shift is no part of its depth.", "At a charge of −3, its 6 nearest F (at first 1.89 Å away) move about 0.15 Å outwards. At a charge of 0, with one unpaired electron and 78% of the atoms' spin on two F, one F atom nearby moves 2.2 Å, into the empty site, and then has 2 F at 1.66 to 1.69 Å. At a charge of +1, with four unpaired electrons and 96% of the atoms' spin on six F, one F atom nearby moves 1.3 Å, and then has 2 F at 1.89 Å, while one other F atom moves 1.0 Å. At a charge of +3, one F atom nearby moves 1.3 Å, and then has 1 F at 1.42 Å, while 2 other F atoms move 1.2 to 1.3 Å, and 6 atoms have between them formed 3 F–F bonds of 1.42 Å. At a charge of −2 the defect has the trapped hole. 67% of its orbital is on one F, with 27% on another F nearby. The first F's bond to Ga, of 1.76 Å, lengthens by 0.18 Å.", "Formation energy, not settled: 4.54 eV with the Fermi level in mid-gap (2.51 eV at the valence-band top and −5.44 eV at the conduction-band bottom), under the conditions of growth that favour the defect most, with a chemical potential, counted from the element at 0 K, of −8.34 eV for Ga, in equilibrium with F₂ gas at 1000 K and 1 bar. Under the conditions that favour it least, it costs 8.34 eV more. Where the energy is below zero, the defect would form until it had moved the Fermi level.", "At a charge of 0 the defect can capture an electron from the conduction-band bottom, which frees 4.74 eV. Its luminescence isn't settled, since the run at a charge of −1 with the atoms held didn't finish. This capture is at the level (0/−1), 3.01 eV above the valence-band top and 4.74 eV below the conduction-band bottom. That isn't among the levels above, since the state at a charge of −1 misses being stable by 0.26 eV where it comes nearest. In that state, with two unpaired electrons and 94% of the atoms' spin on six F, its 6 nearest F (at first 1.89 Å away) move by under 0.05 Å on average.", "At a charge of +1 and 0 at least one starting structure didn't settle, or rearranged the whole cell, and is left out. At a charge of −1 or above, the vacancy's holes can bond the anions around it in many ways. So further starting structures brought those anions together, or moved one towards the empty site. The most promising new structures, if any, were also relaxed in r²SCAN, and count where it finds them clearly lower. A still lower one isn't ruled out.", "These further numbers aren't settled. A state at a charge of +2 isn't counted, since this method can't put a further, loosely held hole on the same footing as the trapped first one. If it is counted, then by r²SCAN's own states, at +3, +2, +1, 0, −1, −2 and −3, without the trapped one, the metastable (+3/+2) lies 1.20 eV above the valence-band top."], "on_the_method": {"known_error": "This sort of defect wasn't checked systematically, but donors' levels deeper than 0.1 eV were 0.4 eV from measured ones on average, and anion vacancies' 0.6 eV; formation energies were 0.5 eV off for Schottky and Frenkel pairs, nearly all in halides, and a like calculation of neutral oxygen vacancies was 0.8 eV off."}}, "run_times": {"this_property": ["Our DFT code, r²SCAN single point (8 atoms, 100 k-points): 3 s on 4 vCPUs (AMD EPYC 9R45).", "Our DFT code, HSE06 single point with band energies (8 atoms, 4×4×4 k-mesh, bands at 2 k-points): 14 s on 16 vCPUs (Intel Xeon).", "Our DFT code, r²SCAN single point with band energies (8 atoms, 6×6×6 k-mesh, bands at 4 k-points): 5 s on 4 vCPUs (Intel Xeon).", "Our DFT code, r²SCAN DFPT Γ-point phonons, permittivity and Born charges with their ground state (8 atoms, 100 k-points, further k-points of its own for the field's response): 25 s on 4 vCPUs (AMD EPYC).", "pydefect, finite-size charge corrections, 54 runs: 1 to 4 s each on 4 vCPUs, summing to 2.0 min.", "Its runs, timed or not, include those on the perfect crystal, and any on an element, but not those behind its hull of competing phases."]}}